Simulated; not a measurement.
{"property": "hyperfine couplings of a paramagnetic defect, as ESR and ENDOR would see them", "host": "α-Al₂O₃", "formula": "Al2O3", "defect": "an interstitial Mo", "symbol": "Mo_i", "charge": 2, "spin_S": "1", "method": "Every coupling is calculated by DFT, and not measured, in the plane-wave PAW program VASP 6.6.1 (a patched build), with the tensors as in Szász, Hornos, Marsman and Gali (Phys. Rev. B 88, 075202). Each is under its method's name: the screened hybrid HSE06; DD-PBE0, an unscreened hybrid with a share of 1/ε∞ = 0.322 of exact exchange (with ε∞ from r²SCAN in our DFT code); the meta-GGA r²SCAN; or the GGA PBEsol. With less exact exchange a trapped carrier tends to spread further. The cell has 190 sites, on r²SCAN's lattice from our DFT code, with the Γ point alone, a cutoff of 400 eV and the PAW files Al_GW, Mo_sv_GW and O. The starting structure and the spin came from an earlier search over sites, shapes and spins, in r²SCAN and HSE06 in our DFT code. HSE06 relaxed it at that spin, aiming at forces under 0.05 eV/Å. Each method was then made self-consistent at that one structure and spin, from HSE06's orbitals. The contact term includes VASP's perturbative term for the core's polarisation at Mo and O, which VASP finds with a GGA's potential in every method. It leaves out the frozen core's polarisation at Al. No zero-field splitting is given, since this method can't give one for spins on heavier atoms or on separate anions. The calculation is scalar-relativistic, with no spin–orbit coupling, and so has no g shift and no orbital term. It has no vibrations either. Nuclear spins, moments and abundances are from EasySpin's table, after Stone (IAEA INDC(NDS)-0658 and 0650).", "lab_check": "For transition-metal guests' own nuclei, the method missed its check against 28 measured couplings: HSE06's median error in a coupling's size was 39%, with 8 within 30%. DD-PBE0's was 39%, r²SCAN's 51% and PBEsol's 48%. Even the 16 d³ and d⁵ ions of V to Fe, which have little orbital moment, were all too small in size in HSE06, by 30 to 57%. The 5 d⁷ and d⁸ ions of Co, Ni and Cu, whose orbital term is left out, were all too large, by 15 to 216%. For nuclei other than transition-metal guests' own, the method passed its check against 73 measured couplings of 45 centres: HSE06's median error in a coupling's size was 7%, with 65 within 30%. DD-PBE0's was 7%, r²SCAN's 10% and PBEsol's 19%. HSE06's median error in 16 measured quadrupole couplings' sizes was 8%, and 58 of 71 centres had the point group of their source's model. Signs weren't checked, and many of the measured values were read from abstracts or from others' tables. Another 8 measured centres have no finished calculation.", "known_error": "In tests in HSE06 on a few centres, the largest coupling of the atom with the most spin changed by up to 7% in a cell twice as large (5 centres, in SiC, AlN, Si₃N₄ and HfO₂), by up to 3% with a higher cutoff and finer grids (9 centres), and by under 1% when relaxed further (10). In the first two of those tests, weaker couplings changed by up to 11% and 6%. All of those were at the Γ point. For five more centres in smaller cells of InGaZnO₄, In₂O₃ and ZnO, three of them at a mean-value point, the higher cutoff and finer grids changed none by over 4%. In narrower gaps the spin reaches further, and the errors are larger: for Se⁺ in Si, in PBEsol, 512 sites on a mesh changed the nearest Si's coupling by about 20%, and a weaker one by over a factor of two. Each PAW file was tested on a few small radicals or free ions, against all-electron X2C in PySCF in the same functional, with the coupling's operator by our own code. Each isotope below has VASP's error in a for the worst test with s-like spin, and for the worst with pure p or d spin, whose a comes from polarisation alone, where there was such a test. Those errors are percentages of the all-electron HSE06 value, and a positive one lies on the side away from zero. With p or d spin, much of r²SCAN's and PBEsol's difference from HSE06 in a is this error in the core's treatment, so b and the atoms' spins compare the functionals more fairly. The field gradients weren't tested in that way. Quadrupole couplings of B, Zn, Ga, Ge and In may be somewhat off. Searching 47 defects again, with three times the random moves, found a state that was over 0.1 eV lower at 5 of their 154 stable charges (3%), all in oxides.", "definitions": "Couplings are for H = S·A·I, with the state's whole spin S, and include the sign of the isotope's magnetic moment. The isotropic part a is the contact term. The axial part b is half of the dipolar principal value of largest size, so an axial tensor has a + 2b along its axis and a − b across it. At g = 2, 28.0 MHz splits a line by 1 mT. Vzz is the electric field gradient's principal value of largest size, and η is |Vxx − Vyy|/|Vzz|. In the methods other than HSE06, b and Vzz are from the principal values whose axes lie nearest to HSE06's. An atom's spin is the net spin, in electrons, of all the space that is nearer to it than to any other atom, so a vacancy's is shared among its neighbours. The parts by angular momentum are those within its PAW sphere, which misses much of a diffuse orbital and can take in some of a neighbour's. Places are in Å from the defect's middle. They and the axes are in the Cartesian frame of the primitive cell below. A small v is a vacancy.", "notes": ["Spin lies in the d shell of Mo. Except in high-spin d⁵ and octahedral d³, the missing orbital term can change its couplings by up to a factor of three, or even their sign.", "The quadrupole coupling of Al may be somewhat too small, through its PAW file."], "structure_in_HSE06": {"in_words": "One Mo lies between the sites, with 6 O at 2.07 Å and 2 Al at 2.30 Å.", "atoms_as_element_x_y_z_spin": ["Mo 0.00 0.00 0.00 1.54", "O 1.75 0.07 1.10 0.07", "O -0.94 1.48 1.10 0.07", "O 0.94 -1.49 -1.10 0.07", "O -0.82 -1.56 1.10 0.07", "O 0.82 1.56 -1.10 0.07", "O -1.76 -0.07 -1.10 0.07", "Al 0.00 0.00 -2.30 0.00", "Al 0.00 0.00 2.30 0.00"]}, "spin_on_all_atoms_by_element": {"HSE06": {"Al": 0.04, "Mo": 1.54, "O": 0.42}, "DD-PBE0": {"Al": 0.03, "Mo": 1.55, "O": 0.41}, "r²SCAN": {"Al": 0.03, "Mo": 1.53, "O": 0.44}, "PBEsol": {"Al": 0.06, "Mo": 1.46, "O": 0.49}}, "isotopes": {"⁹⁵Mo": {"I": "5/2", "γ/2π_MHz/T": -2.788, "Q_barn": -0.022, "natural_abundance_percent": 15.92, "tests_on_radicals": {"with pure d spin": {"all_electron_a_in_HSE06_MHz": 182, "VASP's_error_percent": {"HSE06": -7, "r²SCAN": -14, "PBEsol": -7}}}}, "²⁷Al": {"I": "5/2", "γ/2π_MHz/T": 11.103, "Q_barn": 0.1466, "natural_abundance_percent": 100.0, "tests_on_radicals": {"with s-like spin": {"all_electron_a_in_HSE06_MHz": 640, "VASP's_error_percent": {"HSE06": -1, "r²SCAN": -5, "PBEsol": 0}}, "with pure p spin": {"all_electron_a_in_HSE06_MHz": -118, "VASP's_error_percent": {"HSE06": 4, "r²SCAN": 11, "PBEsol": -4}}, "VASP's_error_in_b_in_HSE06_percent": 0}}, "¹⁷O": {"I": "5/2", "γ/2π_MHz/T": -5.774, "Q_barn": -0.0256, "natural_abundance_percent": 0.038, "tests_on_radicals": {"with s-like spin": {"all_electron_a_in_HSE06_MHz": -275, "VASP's_error_percent": {"HSE06": 3, "r²SCAN": 15, "PBEsol": 6}}, "with pure p spin": {"all_electron_a_in_HSE06_MHz": -58.8, "VASP's_error_percent": {"HSE06": 5, "r²SCAN": 69, "PBEsol": 19}}, "VASP's_error_in_b_in_HSE06_percent": 2}}}, "about_the_shells": "No symmetry was imposed on the runs. The approximate point group has those of the crystal's operations that keep the nearby atoms within 0.07 Å (0.2 Å in a flexible network, if its bonds match), and the main spins and their couplings within 15%, in HSE06 or on a mesh if one was run. Spins and tensors are averaged over it, since the supercell and its k-point often have less symmetry than the defect. Where they split like nuclei by more than that, the group found is too low. A shell is the nuclei of one element that lie about as far from the defect's middle and whose principal values match within about 5% of the largest, by symmetry or by chance. Its values are their mean, and its place, neighbours and axis are those of one of them. Only the defect's own atoms, those with the most spin and the most strongly coupled are given, and none that lies nearly as close to the defect's image in the next cell. The values are for one frozen structure, whose spin can be gathered on fewer atoms than ESR finds. A real centre that hops or tunnels between like distortions shows their average, and one on another of the host's sites may differ.", "approximate_point_group": "S6", "shells": [{"nucleus": "⁹⁵Mo", "count": 1, "role": "the defect's own and the one with the most spin in HSE06", "place_Å": "0.00 0.00 0.00", "neighbours": "6 O at 2.07 Å and 2 Al at 2.30 Å", "spin_on_each_atom": {"HSE06": 1.54, "DD-PBE0": 1.554, "r²SCAN": 1.53, "PBEsol": 1.455}, "spin_in_its_sphere_in_HSE06": {"s": 0.005, "p": -0.001, "d": 1.392, "f": 0.001}, "isotropic_a_MHz": {"HSE06": 103, "DD-PBE0": 113, "r²SCAN": 109, "PBEsol": 72.7}, "core's_part_of_a_in_HSE06_MHz": 15.4, "axial_b_MHz": {"HSE06": 11.4, "DD-PBE0": 11.3, "r²SCAN": 10.7, "PBEsol": 11.7}, "principal_values_in_HSE06_MHz": [125, 91.2, 91.2], "axis_of_b_in_HSE06": "0.00 0.00 1.00", "quadrupole_coupling_eQVzz/h_MHz": {"HSE06": 0.84, "DD-PBE0": 0.49, "r²SCAN": 1.23, "PBEsol": 2.03}, "η_in_HSE06": 0.0}, {"nucleus": "²⁷Al", "count": 2, "place_Å": "0.00 0.00 -2.30", "from_the_nearest_atom_with_the_most_spin_Å": 2.3, "neighbours": "6 O at 1.79 to 2.13 Å", "spin_on_each_atom": {"HSE06": 0.0, "DD-PBE0": -0.001, "r²SCAN": -0.004, "PBEsol": 0.002}, "spin_in_its_sphere_in_HSE06": {"s": -0.004, "p": -0.004}, "isotropic_a_MHz": {"HSE06": -19.7, "DD-PBE0": -19.4, "r²SCAN": -24.5, "PBEsol": -19.1}, "axial_b_MHz": {"HSE06": 0.54, "DD-PBE0": 0.55, "r²SCAN": 0.28, "PBEsol": 0.56}, "principal_values_in_HSE06_MHz": [-20.3, -20.3, -18.7], "axis_of_b_in_HSE06": "0.00 0.00 1.00", "quadrupole_coupling_eQVzz/h_MHz": {"HSE06": -7.21, "DD-PBE0": -7.01, "r²SCAN": -7.63, "PBEsol": -7.96}, "η_in_HSE06": 0.0}, {"nucleus": "²⁷Al", "count": 6, "place_Å": "-2.47 1.46 -0.24", "from_the_nearest_atom_with_the_most_spin_Å": 2.88, "neighbours": "6 O at 1.81 to 2.03 Å", "spin_on_each_atom": {"HSE06": 0.004, "DD-PBE0": 0.004, "r²SCAN": 0.004, "PBEsol": 0.006}, "spin_in_its_sphere_in_HSE06": {"s": 0.001, "d": 0.001}, "isotropic_a_MHz": {"HSE06": 3.44, "DD-PBE0": 3.12, "r²SCAN": 3.62, "PBEsol": 5.53}, "axial_b_MHz": {"HSE06": 0.72, "DD-PBE0": 0.71, "r²SCAN": 0.69, "PBEsol": 0.75}, "principal_values_in_HSE06_MHz": [4.88, 2.79, 2.66], "axis_of_b_in_HSE06": "0.83 -0.55 0.05", "quadrupole_coupling_eQVzz/h_MHz": {"HSE06": -2.47, "DD-PBE0": -2.5, "r²SCAN": -2.35, "PBEsol": -2.38}, "η_in_HSE06": 0.83}, {"nucleus": "¹⁷O", "count": 6, "place_Å": "-0.94 1.48 1.10", "from_the_nearest_atom_with_the_most_spin_Å": 2.07, "neighbours": "4 Al at 1.89 to 2.13 Å and 1 Mo at 2.07 Å", "spin_on_each_atom": {"HSE06": 0.066, "DD-PBE0": 0.065, "r²SCAN": 0.069, "PBEsol": 0.075}, "spin_in_its_sphere_in_HSE06": {"p": 0.024}, "isotropic_a_MHz": {"HSE06": 0.2, "DD-PBE0": 0.06, "r²SCAN": -2.49, "PBEsol": 0.89}, "core's_part_of_a_in_HSE06_MHz": 2.32, "axial_b_MHz": {"HSE06": -2.37, "DD-PBE0": -2.33, "r²SCAN": -2.33, "PBEsol": -2.52}, "principal_values_in_HSE06_MHz": [4.83, -4.54, 0.32], "quadrupole_coupling_eQVzz/h_MHz": {"HSE06": 1.44, "DD-PBE0": 1.44, "r²SCAN": 1.36, "PBEsol": 1.36}, "η_in_HSE06": 0.57}, {"nucleus": "²⁷Al", "count": 6, "place_Å": "-2.43 1.40 2.43", "from_the_nearest_atom_with_the_most_spin_Å": 3.71, "neighbours": "6 O at 1.82 to 2.00 Å", "spin_on_each_atom": {"HSE06": 0.002, "DD-PBE0": 0.002, "r²SCAN": 0.002, "PBEsol": 0.003}, "spin_in_its_sphere_in_HSE06": {"s": 0.001, "p": 0.001}, "isotropic_a_MHz": {"HSE06": 3.44, "DD-PBE0": 3.21, "r²SCAN": 3.66, "PBEsol": 4.57}, "axial_b_MHz": {"HSE06": 0.57, "DD-PBE0": 0.56, "r²SCAN": 0.58, "PBEsol": 0.6}, "principal_values_in_HSE06_MHz": [4.58, 2.88, 2.85], "axis_of_b_in_HSE06": "-0.66 0.29 0.69", "quadrupole_coupling_eQVzz/h_MHz": {"HSE06": -2.97, "DD-PBE0": -3.0, "r²SCAN": -2.83, "PBEsol": -2.84}, "η_in_HSE06": 0.77}, {"nucleus": "¹⁷O", "count": 6, "place_Å": "3.87 1.39 1.09", "from_the_nearest_atom_with_the_most_spin_Å": 4.25, "neighbours": "4 Al at 1.87 to 1.97 Å", "spin_on_each_atom": {"HSE06": 0.001, "DD-PBE0": 0.001, "r²SCAN": 0.002, "PBEsol": 0.002}, "spin_in_its_sphere_in_HSE06": {"p": 0.001}, "isotropic_a_MHz": {"HSE06": -0.49, "DD-PBE0": -0.47, "r²SCAN": -0.57, "PBEsol": -0.6}, "core's_part_of_a_in_HSE06_MHz": 0.08, "axial_b_MHz": {"HSE06": -0.23, "DD-PBE0": -0.22, "r²SCAN": -0.24, "PBEsol": -0.26}, "principal_values_in_HSE06_MHz": [-0.95, -0.29, -0.24], "axis_of_b_in_HSE06": "0.93 0.32 0.21", "quadrupole_coupling_eQVzz/h_MHz": {"HSE06": 2.25, "DD-PBE0": 2.25, "r²SCAN": 2.14, "PBEsol": 2.12}, "η_in_HSE06": 0.73}, {"nucleus": "¹⁷O", "count": 6, "place_Å": "-3.11 0.13 1.09", "from_the_nearest_atom_with_the_most_spin_Å": 3.3, "neighbours": "4 Al at 1.86 to 1.99 Å", "spin_on_each_atom": {"HSE06": 0.002, "DD-PBE0": 0.001, "r²SCAN": 0.001, "PBEsol": 0.002}, "isotropic_a_MHz": {"HSE06": 0.41, "DD-PBE0": 0.47, "r²SCAN": 0.36, "PBEsol": 0.22}, "core's_part_of_a_in_HSE06_MHz": 0.0, "axial_b_MHz": {"HSE06": -0.23, "DD-PBE0": -0.23, "r²SCAN": -0.23, "PBEsol": -0.21}, "principal_values_in_HSE06_MHz": [0.74, 0.53, -0.05], "axis_of_b_in_HSE06": "0.94 -0.02 -0.34", "quadrupole_coupling_eQVzz/h_MHz": {"HSE06": 2.38, "DD-PBE0": 2.38, "r²SCAN": 2.27, "PBEsol": 2.23}, "η_in_HSE06": 0.26}, {"nucleus": "¹⁷O", "count": 6, "place_Å": "4.06 -1.50 1.09", "from_the_nearest_atom_with_the_most_spin_Å": 4.47, "neighbours": "4 Al at 1.81 to 1.98 Å", "spin_on_each_atom": {"HSE06": 0.001, "DD-PBE0": 0.001, "r²SCAN": 0.001, "PBEsol": 0.001}, "spin_in_its_sphere_in_HSE06": {"p": 0.001}, "isotropic_a_MHz": {"HSE06": -0.25, "DD-PBE0": -0.24, "r²SCAN": -0.3, "PBEsol": -0.32}, "core's_part_of_a_in_HSE06_MHz": 0.04, "axial_b_MHz": {"HSE06": -0.17, "DD-PBE0": -0.16, "r²SCAN": -0.17, "PBEsol": -0.18}, "principal_values_in_HSE06_MHz": [-0.58, -0.1, -0.08], "axis_of_b_in_HSE06": "0.93 -0.35 0.14", "quadrupole_coupling_eQVzz/h_MHz": {"HSE06": 2.22, "DD-PBE0": 2.23, "r²SCAN": 2.11, "PBEsol": 2.08}, "η_in_HSE06": 0.67}], "agreement_between_methods": {"about": "Each is against HSE06. The overlap is 1 − Σ|s − s′|/Σ(|s| + |s′|) over all atoms, and is 1 where their spins are the same. The counts and the mean are over the shells above that have a principal value of 5 MHz or more in HSE06, and the mean is of the changes' sizes, in the principal value whose axis lies nearest to that of HSE06's largest.", "DD-PBE0": {"overlap_of_the_atoms'_spins": 0.99, "shells_with_the_same_sign_of_a": "2 of 2", "same_strongest_shell": true, "mean_change_in_the_largest_principal_value_percent": 5}, "r²SCAN": {"overlap_of_the_atoms'_spins": 0.99, "shells_with_the_same_sign_of_a": "2 of 2", "same_strongest_shell": true, "mean_change_in_the_largest_principal_value_percent": 13}, "PBEsol": {"overlap_of_the_atoms'_spins": 0.96, "shells_with_the_same_sign_of_a": "2 of 2", "same_strongest_shell": true, "mean_change_in_the_largest_principal_value_percent": 13}}, "host_crystal": {"space_group": "R-3c", "primitive_cell_Å": ["-4.7596 0.0000 0.0000", "2.3798 -4.1219 0.0000", "-2.3798 1.3740 4.3321"], "supercell_matrix": [[-2, -3, -1], [0, 2, -1], [3, 0, -1]], "nearest_image_Å": 12.7}, "run_times": ["a rough start in PBEsol or PBEsol+U, an HSE06 relaxation, and the couplings in HSE06 and then in the three other methods, in VASP (191 atoms): 5,990 s on 16 vCPUs (AMD EPYC)."]}